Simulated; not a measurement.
{"material": "amorphous C₅₆Si₂₆H₁₈ at 2.434 g/cm³", "nominal_atomic_percent": {"C": 56.0, "H": 18.0, "Si": 26.0}, "how_its_cells_were_made": "Learned potentials (NEPs) cooled 6 melts of about 112 atoms (starting temperature 3900 to 4000 K) at 8.5 to 35 K/ps, at the stated density. Of several coolings of each, the amorphous one of lowest energy was annealed by the learned potential PET-MAD. The amorphous ones were 4 from NEP89 and 2 from the NEP fitted to PBEsol. VASP, in r²SCAN+rVV10 without spin, then relaxed each glass's atoms at 0 K. Springs hindered gas molecules from forming while it was hot. The density is an input. So fast a quench leaves far more dangling bonds than a real film has, and the composition may really crystallise or unmix.", "cell": "Number 1 of 6. One cell's values scatter about the glass's.", "atoms_in_the_cell": {"C": 63, "H": 20, "Si": 29}, "structure": {"method": "A learned potential's quench, last relaxed in r²SCAN+rVV10 by our DFT code.", "cubic_cell_side_angstrom": 10.278, "positions_angstrom": {"C": [[8.62, 2.78, 7.58], [0.45, 6.51, 7.26], [0.37, 3.06, 4.69], [0.47, 9.13, 8.98], [4.84, 2.52, 3.28], [5.17, 6.2, 9.05], [2.14, 6.17, 9.89], [9.58, 3.9, 3.92], [6.2, 7.27, 6.38], [1.95, 8.17, 4.56], [8.05, 7.38, 8.61], [10.07, 0.25, 2.87], [3.13, 7.85, 7.42], [4.41, 5.66, 5.27], [1.89, 1.35, 3.85], [6.66, 9.92, 5.52], [6.34, 8.79, 6.6], [6.03, 2.73, 2.52], [4.48, 3.48, 6.32], [3.19, 0.62, 3.77], [3.02, 9.91, 9.58], [6.45, 1.48, 2.05], [3.04, 5.82, 5.15], [0.6, 0.63, 4.14], [2.2, 9.67, 0.38], [0.88, 9.23, 0.17], [8.1, 0.06, 5.42], [4.13, 3.53, 3.99], [6.97, 5.13, 3.05], [8.82, 5.02, 4.78], [6.74, 3.03, 6.1], [4.94, 4.27, 5.03], [5.16, 6.83, 5.61], [0.84, 3.85, 5.92], [4.4, 1.22, 3.17], [1.71, 2.71, 3.94], [6.65, 4.62, 0.67], [3.04, 2.57, 9.96], [6.97, 6.13, 0.89], [7.35, 4.82, 4.43], [8.53, 8.5, 1.27], [7.8, 3.77, 1.05], [7.48, 1.27, 1.15], [4.04, 3.3, 9.16], [10.03, 4.1, 9.11], [8.13, 2.41, 0.51], [8.19, 0.18, 8.91], [9.31, 3.95, 7.91], [2.88, 2.59, 1.0], [7.08, 6.28, 2.34], [6.45, 4.04, 5.1], [5.64, 2.79, 6.86], [6.09, 9.08, 9.9], [2.37, 5.08, 4.09], [1.67, 3.24, 6.85], [6.72, 3.97, 2.12], [5.48, 0.44, 2.52], [8.05, 2.42, 6.29], [1.95, 0.05, 6.6], [8.69, 1.35, 5.5], [2.77, 3.69, 3.93], [1.62, 5.64, 3.09], [10.16, 1.61, 5.15]], "H": [[4.51, 7.46, 1.2], [2.54, 9.8, 1.41], [0.41, 2.79, 1.19], [6.03, 0.52, 5.77], [3.84, 2.63, 5.97], [4.64, 7.67, 5.15], [2.41, 1.89, 9.38], [9.02, 0.15, 3.19], [2.41, 5.32, 0.25], [10.03, 4.33, 3.03], [4.2, 5.02, 1.0], [2.14, 7.06, 0.25], [5.1, 10.08, 1.7], [1.36, 4.98, 2.27], [8.69, 4.38, 1.24], [7.12, 4.91, 7.59], [10.07, 1.11, 2.19], [2.15, 1.96, 1.48], [3.43, 3.27, 1.62], [8.81, 3.21, 3.57]], "Si": [[8.57, 6.95, 0.08], [2.11, 9.29, 8.11], [7.19, 9.01, 8.32], [10.27, 8.96, 1.75], [5.36, 2.06, 8.54], [0.97, 9.51, 5.27], [9.68, 7.94, 7.87], [7.6, 1.95, 8.97], [4.52, 9.1, 7.05], [7.64, 9.87, 0.35], [5.59, 7.35, 0.17], [5.01, 4.63, 10.09], [0.91, 7.32, 3.26], [5.94, 9.32, 3.78], [9.14, 6.95, 4.36], [0.9, 1.54, 6.85], [3.39, 6.32, 8.46], [9.99, 0.66, 8.74], [9.84, 5.06, 6.46], [9.97, 2.58, 10.19], [7.65, 7.93, 2.86], [3.55, 0.52, 5.8], [2.08, 7.06, 6.13], [0.43, 5.81, 9.23], [4.73, 10.14, 9.14], [3.49, 9.05, 3.96], [3.19, 4.09, 7.6], [6.7, 6.28, 7.89], [9.16, 8.8, 5.78]]}}, "density": {"method": "It's an input.", "g_per_cm3": 2.43}, "pressure": {"method": "The static pressure at that density, in r²SCAN+rVV10 by our DFT code.", "known_error": "It was within 1.5 GPa of VASP's in 19 films. It depends on the quench, and isn't a prediction of a deposited film's stress.", "gpa": 2.2}, "thermal_conductivity": {"method": "Calculated by the harmonic theory of Allen and Feldman, in r²SCAN+rVV10 without spin, by our plane-wave PAW DFT code. That relaxed the cell's atoms again at its volume, to 0.003 eV/Å, and found its force constants by perturbation theory, at 500 eV and the k-point (¼, ¼, ¼). They were interpolated to 4×4×4 wavevectors. The long-ranged forces of the Born charges are left out in this cell, where the filled and empty levels at that k-point, which may be a defect's, lie within 0.5 eV, and the levels there are smeared by 0.05 eV. A mode's diffusivity sums its couplings to the others by the heat flux, and we gave that sum's delta function a Gaussian's standard deviation of 2 meV, which is four spacings of the lower half of the modes. The modes have Bose–Einstein statistics, and the structure is frozen at every temperature. Anharmonicity, the long free paths of sound waves, any electrons' heat and a film's interfaces are left out.", "known_error": "It failed its check, and can read far too low. For 17 films of silicon nitride, silicon and carbon at room temperature, it gave a median 0.7 of the measured value, and 0.4 to 1.0 for eight in ten. It told them apart no better than one constant does. Hydrogenated silicon came out at a third of the measured value, and a bulk diamond-like carbon at under a tenth. Three carbon films read 0.8 to 1.5 at room temperature, and 0.4 to 0.9 at 100 K.", "cautions": ["Some of these results are doubtful; see the notes after them."], "at_300_k_w_per_m_k": 1.01, "along_x_y_and_z_at_300_k_w_per_m_k": [1.12, 1.15, 0.772], "by_temperature_w_per_m_k": {"100 K": 0.412, "150 K": 0.64, "200 K": 0.806, "250 K": 0.927, "300 K": 1.01, "400 K": 1.13, "500 K": 1.19, "600 K": 1.23}, "notes_on_the_results": {"cautions": ["In this cell, halving or doubling the Gaussian changes the value at 100 K by 16%."]}}, "run_times": ["r²SCAN+rVV10 relaxation, perturbation theory and Allen–Feldman sums in our DFT code (112 atoms): 486 s on 16 vCPUs (AMD EPYC)."]}